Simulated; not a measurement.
{"material": "amorphous SiO₂/largely crystalline HfO₂ with an oxide layer of 50% Po and 50% Y, at 3.6×10¹⁴ cations/cm²", "family": "thinner and thicker dipole layers between amorphous silica and largely crystalline hafnia", "design": {"dopant": "Y", "codopant": "Po", "share": 50, "cations": 4}, "added_cations_1e14_per_cm2": {"Po": 1.81, "Y": 1.81}, "method": "Learned potentials made this structure. NEP89 quenched the two films, and PET-MAD relaxed them, and then, with every mass set to 25 u, melted the middle of the stack at 5000 K, held it at 3200 K for 4.5 ps, cooled it to 1400 K in 9 ps and then to 100 K, and relaxed it. r²SCAN at 500 eV (PAW, Γ point, dipole correction) then relaxed it for up to 12 steps, towards 0.12 eV/Å. Atoms tagged 0 stayed where the potentials put them, and those tagged 2 moved as one body. The undoped stacks' and crystalline oxides' values were calculated beforehand in the DFT code, with the same PAW files. A threshold shift is the vacuum step of a blank, which is the same stack with a layer of HfO₂, less this stack's. The blank's layer has as many cations as this one. What HSE06 adds to the blank is taken from a blank with eight. No cell was tested for whether bonds still join the silica to the hafnia.", "check_against_measurements": "At this dose the method failed its check. With La, Al and Y, mean shifts from the blank were 0.165 V off, where predicting no shift gives 0.166, though the three came out in the measured order. From the stack with no layer, which wasn't the check's zero, they were 0.05 V off. The measured values were interpolated or scaled from other doses, and the other elements and quantities are unchecked at this one. No measured shift was compared for Po. Measured with Y alone, in other stacks: −0.14 V for 0.1 nm of its oxide, and −0.22 V for 0.7 nm (Zheng et al., IEEE Transactions on Electron Devices, 2022).", "limits": "There is no silicon channel, gate metal or fixed charge, and the layer was put at the interface by hand. The potentials have no explicit long-range electrostatics. PET-MAD's energies favour large dipoles more than r²SCAN's do, so it probably exaggerates differences between layers. The slab's free faces can set its gap. The melt's height is fixed by an assumed volume for each oxide, which the added thickness mostly repeats.", "note": "This is one small glass. Its step scatters from glass to glass by 0.6 to 1.2 V, depending on the layer, so only the mean of many is a prediction. A state's shares are as the DFT code divides it among the atoms, and another division would give other shares.", "zero_of_the_shifts": "The blank only adds HfO₂ to HfO₂, which should shift nothing, yet its vacuum step lies 0.21 ± 0.05 V from that of the stack with no layer, for an unknown cause. So the zero of these shifts is unsure by about that much, and those from the blank were mostly more negative than the measured ones.", "threshold_shift_of_all_cells_V": {"mean": -0.517, "standard_error": 0.073, "cells": 127, "mean_from_the_stack_with_no_layer": -0.297}, "r2SCAN": {"vacuum_step_hafnia_less_silica_eV": -0.592, "slab_gap_eV": 2.646, "highest_filled_state_shares": {"O": 0.96, "Si": 0.0, "Hf": 0.04, "Y": 0.0, "Po": 0.0}, "lowest_empty_state_shares": {"O": 0.46, "Si": 0.02, "Hf": 0.03, "Y": 0.0, "Po": 0.49}, "threshold_shift_V": -0.395, "largest_force_left_eV_per_angstrom": 0.949, "dopants": {"Po": {"effective_coordination_number": 3.33, "oxygen_bond_angstrom": 2.068, "share_of_its_oxygens_on_Si": 0.38, "share_of_its_oxygens_on_Hf": 0.75}, "Y": {"effective_coordination_number": 4.66, "oxygen_bond_angstrom": 2.24, "share_of_its_oxygens_on_Si": 0.5, "share_of_its_oxygens_on_Hf": 0.6}}, "Si_O_Si_bridges": 39, "oxygens_on_one_Si": 17, "O_O_bonds": 0}, "structure_from_the_learned_potentials": {"cell_angstrom": [10.5, 10.5, 28.0], "elements": "O O O O O O Si O O O O Si O Si O O O O O O Si Si O O O Si O O Si Si O O Si O O O Si Si O O O Si O Si O Si O O O O O Si Si Si O O Si Si O Si O Si O Si O O O Si O O O Si O O O Hf O O O Hf Hf Hf O O O Hf Hf O O O O O O O O O O O Hf O O Hf O Hf O Hf O O Hf Hf O O Hf O O Hf Hf Hf O O O O O Hf Hf Hf O O O O O O Hf O O O Hf Hf O O Hf Hf O O O Y Po O O O O Y O O Po", "tags": "10001101011011010100010001101011110100110100101110011000110110110010001012112222121121221212222111111221211221212112211222212111121221121112221211111111111", "positions_angstrom": [[9.259, 2.912, 17.447], [0.661, 9.747, 8.156], [6.392, 0.08, 5.891], [7.056, 6.276, 7.781], [3.818, 1.793, 14.776], [6.62, 4.073, 9.492], [3.548, 4.322, 8.403], [3.061, 6.817, 11.813], [1.014, 5.761, 5.533], [2.035, 8.04, 9.211], [0.91, 8.369, 15.664], [2.032, 4.522, 5.832], [7.138, 8.86, 13.356], [6.877, 9.697, 9.892], [0.21, 8.219, 6.038], [8.755, 2.01, 9.358], [8.786, 9.761, 6.881], [8.59, 10.283, 10.493], [6.623, 9.384, 8.306], [3.448, 2.837, 9.05], [7.683, 5.137, 8.712], [6.975, 7.74, 12.208], [4.848, 4.446, 7.434], [6.923, 8.059, 5.956], [3.56, 4.6, 5.18], [0.65, 7.1, 9.326], [10.141, 1.707, 11.562], [0.083, 6.417, 7.945], [1.812, 9.662, 9.255], [8.781, 2.547, 7.906], [8.319, 6.87, 12.319], [5.074, 3.127, 11.622], [4.099, 7.605, 12.774], [4.235, 9.204, 12.721], [0.452, 0.403, 5.778], [2.144, 4.312, 12.068], [10.4, 6.648, 6.335], [6.131, 1.59, 6.459], [3.479, 5.242, 9.742], [1.042, 5.911, 10.316], [1.228, 3.154, 5.383], [7.78, 2.271, 17.825], [7.602, 1.926, 7.018], [0.953, 1.858, 6.344], [10.013, 8.044, 10.055], [5.069, 4.354, 5.827], [8.58, 5.678, 9.954], [6.892, 8.31, 10.688], [9.831, 4.68, 12.167], [2.431, 1.623, 6.954], [10.278, 2.245, 7.398], [2.312, 1.46, 14.173], [8.763, 1.468, 10.833], [3.51, 1.493, 8.146], [5.62, 2.829, 5.507], [5.017, 1.381, 7.612], [8.576, 5.456, 11.587], [6.535, 3.497, 11.029], [8.871, 6.285, 5.848], [2.445, 5.504, 11.021], [2.416, 1.491, 12.565], [7.275, 6.494, 6.19], [7.172, 4.688, 11.91], [10.096, 9.352, 11.022], [2.263, 4.556, 7.444], [8.531, 4.134, 7.774], [5.865, 0.284, 10.386], [10.399, 9.663, 6.711], [6.222, 5.468, 5.435], [3.064, 0.186, 8.955], [9.929, 9.255, 12.569], [7.186, 9.444, 6.77], [9.21, 2.562, 13.947], [3.992, 10.308, 22.807], [2.494, 1.244, 17.198], [9.6, 10.118, 18.601], [9.229, 2.661, 20.806], [7.489, 7.868, 22.762], [7.494, 10.31, 22.81], [5.74, 3.909, 22.39], [5.705, 4.827, 18.855], [7.491, 1.25, 21.285], [5.722, 5.932, 17.189], [7.922, 0.941, 18.757], [3.99, 2.615, 22.757], [9.194, 4.645, 18.879], [3.995, 6.495, 21.284], [9.242, 0.131, 20.996], [3.901, 7.009, 14.295], [3.989, 5.058, 22.815], [10.257, 0.408, 16.844], [2.235, 2.655, 20.805], [0.495, 5.055, 22.82], [9.237, 7.909, 20.804], [5.744, 0.132, 20.992], [7.372, 3.554, 18.779], [7.486, 2.213, 11.458], [3.63, 8.788, 16.669], [2.053, 5.168, 18.71], [8.696, 8.407, 18.099], [6.114, 1.005, 13.453], [5.744, 9.16, 22.382], [5.737, 2.658, 20.802], [0.118, 7.321, 17.163], [7.49, 5.06, 22.819], [0.684, 2.235, 17.655], [6.888, 2.209, 16.503], [0.485, 2.613, 22.76], [9.239, 3.91, 22.394], [3.684, 2.852, 16.549], [5.743, 5.379, 21.0], [4.729, 3.271, 18.114], [7.492, 6.498, 21.29], [2.066, 3.757, 17.227], [1.344, 2.723, 14.564], [2.245, 9.157, 22.382], [0.495, 6.492, 21.287], [7.432, 2.118, 14.543], [0.802, 8.954, 18.204], [2.251, 7.904, 20.798], [7.484, 2.617, 22.762], [3.999, 7.866, 22.755], [9.243, 5.383, 21.007], [1.945, 9.811, 16.661], [3.991, 1.246, 21.282], [0.365, 3.107, 12.809], [2.148, 6.443, 17.122], [9.199, 5.686, 17.194], [7.778, 0.066, 15.218], [0.5, 7.863, 22.754], [5.578, 6.919, 12.415], [2.243, 5.377, 20.997], [9.242, 9.162, 22.387], [0.43, 1.076, 19.226], [0.382, 6.284, 19.113], [0.493, 10.304, 22.813], [7.6, 7.076, 17.095], [4.071, 6.901, 16.293], [3.935, 5.814, 19.203], [2.24, 0.129, 20.994], [0.49, 1.245, 21.287], [2.241, 3.909, 22.39], [0.513, 3.792, 19.068], [5.744, 7.908, 20.798], [1.689, 0.092, 14.77], [9.732, 9.462, 14.686], [5.944, 9.734, 14.762], [6.26, 3.768, 14.313], [6.14, 7.981, 15.98], [3.909, 4.638, 15.5], [7.49, 6.071, 19.142], [4.499, 0.903, 11.969], [8.981, 7.668, 15.726], [1.021, 10.063, 10.614], [4.609, 4.538, 13.55]]}, "structure_after_r2SCAN": {"cell_angstrom": [10.5, 10.5, 28.0], "elements": "O O O O O O Si O O O O Si O Si O O O O O O Si Si O O O Si O O Si Si O O Si O O O Si Si O O O Si O Si O Si O O O O O Si Si Si O O Si Si O Si O Si O Si O O O Si O O O Si O O O Hf O O O Hf Hf Hf O O O Hf Hf O O O O O O O O O O O Hf O O Hf O Hf O Hf O O Hf Hf O O Hf O O Hf Hf Hf O O O O O Hf Hf Hf O O O O O O Hf O O O Hf Hf O O Hf Hf O O O Y Po O O O O Y O O Po", "tags": "10001101011011010100010001101011110100110100101110011000110110110010001012112222121121221212222111111221211221212112211222212111121221121112221211111111111", "positions_angstrom": [[9.414, 2.952, 17.219], [0.661, 9.747, 8.156], [6.392, 0.08, 5.891], [7.056, 6.276, 7.781], [3.896, 2.217, 14.54], [6.634, 4.051, 9.484], [3.548, 4.322, 8.403], [3.106, 6.828, 11.805], [1.014, 5.761, 5.533], [2.056, 8.024, 9.166], [1.183, 8.467, 15.56], [2.032, 4.522, 5.832], [7.156, 8.919, 13.209], [6.925, 9.642, 9.891], [0.21, 8.219, 6.038], [8.682, 1.954, 9.329], [8.786, 9.761, 6.881], [8.63, 10.254, 10.494], [6.623, 9.384, 8.306], [3.448, 2.837, 9.05], [7.683, 5.137, 8.712], [7.017, 7.7, 12.172], [4.848, 4.446, 7.434], [6.923, 8.059, 5.956], [3.56, 4.6, 5.18], [0.675, 7.086, 9.323], [10.201, 1.73, 11.44], [0.083, 6.417, 7.945], [1.827, 9.644, 9.236], [8.781, 2.547, 7.906], [8.359, 6.83, 12.328], [5.101, 3.055, 11.586], [4.156, 7.57, 12.796], [4.28, 9.174, 12.726], [0.452, 0.403, 5.778], [2.21, 4.339, 12.09], [10.4, 6.648, 6.335], [6.131, 1.59, 6.459], [3.506, 5.251, 9.733], [1.082, 5.903, 10.312], [1.228, 3.154, 5.383], [7.95, 2.371, 17.674], [7.602, 1.926, 7.018], [0.953, 1.858, 6.344], [10.05, 8.028, 10.068], [5.069, 4.354, 5.827], [8.597, 5.678, 9.938], [6.971, 8.228, 10.627], [9.855, 4.621, 12.111], [2.431, 1.623, 6.954], [10.278, 2.245, 7.398], [2.39, 1.615, 14.159], [8.786, 1.448, 10.81], [3.51, 1.493, 8.146], [5.62, 2.829, 5.507], [5.017, 1.381, 7.612], [8.6, 5.426, 11.568], [6.557, 3.462, 11.02], [8.871, 6.285, 5.848], [2.489, 5.519, 11.027], [2.34, 1.604, 12.563], [7.275, 6.494, 6.19], [7.196, 4.665, 11.877], [10.135, 9.342, 11.026], [2.263, 4.556, 7.444], [8.531, 4.134, 7.774], [5.918, 0.216, 10.424], [10.399, 9.663, 6.711], [6.222, 5.468, 5.435], [3.064, 0.186, 8.955], [9.984, 9.293, 12.573], [7.186, 9.444, 6.77], [9.307, 2.412, 13.867], [4.223, 10.58, 22.642], [2.797, 1.278, 17.075], [9.782, 10.202, 18.542], [9.459, 2.934, 20.641], [7.719, 8.14, 22.597], [7.725, 10.583, 22.645], [5.97, 4.181, 22.225], [5.931, 4.946, 18.803], [7.722, 1.523, 21.12], [6.013, 5.939, 17.097], [8.118, 1.088, 18.651], [4.22, 2.887, 22.592], [9.4, 4.752, 18.792], [4.225, 6.768, 21.119], [9.472, 0.404, 20.831], [3.972, 6.976, 14.304], [4.219, 5.331, 22.65], [10.491, 0.443, 16.711], [2.465, 2.927, 20.64], [0.725, 5.327, 22.654], [9.467, 8.181, 20.639], [5.974, 0.404, 20.828], [7.581, 3.681, 18.597], [7.528, 2.186, 11.484], [3.857, 8.788, 16.672], [2.27, 5.219, 18.608], [8.673, 8.653, 17.988], [6.068, 1.0, 13.474], [5.974, 9.432, 22.217], [5.968, 2.931, 20.637], [0.378, 7.343, 17.005], [7.72, 5.332, 22.654], [0.86, 2.325, 17.4], [6.934, 2.243, 16.429], [0.715, 2.885, 22.595], [9.469, 4.182, 22.229], [4.009, 2.867, 16.621], [5.974, 5.652, 20.835], [4.884, 3.358, 18.23], [7.722, 6.771, 21.125], [2.37, 3.76, 17.161], [1.35, 2.744, 14.664], [2.476, 9.429, 22.217], [0.726, 6.765, 21.122], [7.497, 2.081, 14.45], [0.935, 8.984, 18.097], [2.481, 8.176, 20.633], [7.714, 2.889, 22.597], [4.229, 8.138, 22.59], [9.473, 5.655, 20.842], [2.191, 9.836, 16.639], [4.222, 1.518, 21.117], [0.404, 3.067, 12.767], [2.311, 6.425, 16.975], [9.401, 5.778, 17.094], [7.885, 0.066, 15.144], [0.73, 8.136, 22.589], [5.626, 6.892, 12.404], [2.474, 5.649, 20.832], [9.473, 9.434, 22.222], [0.64, 1.222, 19.038], [0.618, 6.379, 18.982], [0.723, 10.576, 22.648], [7.818, 7.17, 17.007], [4.31, 6.882, 16.288], [4.154, 6.0, 18.982], [2.47, 0.401, 20.828], [0.721, 1.517, 21.122], [2.471, 4.181, 22.225], [0.686, 3.887, 18.816], [5.975, 8.18, 20.633], [2.077, 0.18, 14.746], [9.933, 9.579, 14.695], [6.062, 9.683, 14.73], [6.358, 3.732, 14.198], [6.312, 7.92, 15.795], [4.222, 4.666, 15.576], [7.716, 6.212, 19.027], [4.535, 0.834, 11.948], [9.241, 7.772, 15.667], [1.069, 10.036, 10.612], [4.584, 4.312, 13.606]]}, "run_times": ["melt and quench of 2 cells with the learned potential PET-MAD, 64 runs (155 atoms): 2,011 to 4,575 s each on 4 vCPUs (AMD EPYC, Intel Xeon).", "r²SCAN relaxation, 128 runs (155 atoms): 317 to 1,698 s each on 16 vCPUs (AMD EPYC, Intel Xeon).", "HSE06 single point, 4 runs (155 atoms): 602 to 861 s each on 16 vCPUs (AMD EPYC)."]}